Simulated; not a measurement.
{"formula": "C18H30F2O2P2", "space_group": "P-1", "property": "refractive index and optical absorption", "method": {"name": "r²SCAN+rVV10 by independent particles, moved to HSE06's gap, without excitons, local fields, phonons or spin–orbit coupling", "program": "dft", "known_error": "In our tests on three crystals of molecules or rare-gas atoms the refractive index was 6 to 9% too high, partly because their relaxed cells are denser than the measured ones."}, "notes": ["Local fields, which are strong in a molecule or a molecular ion, would lower the index most along its bonds, and can halve the birefringence, though they hardly changed a carbonate's.", "The onsets rest on HSE06's gap, which is too narrow in such crystals, and leave out excitons, which lower a real edge and so take back much of that error, or reverse it. In our two tests, that gap lay 0.3 and 0.4 eV above the measured edge of absorption.", "Coordinates of k are in the reciprocal axes of the conventional cell.", "The remaining notes are on the crystal's structure and ground state.", "In a crystal of molecules, the gap in r²SCAN+rVV10 was typically 35 to 45% narrower than by G₀W₀ in our tests."], "caution": "Some of these results are doubtful; see the notes after them.", "structure": {"cell": {"a": 6.894, "b": 8.372, "c": 8.492, "alpha": 95.32, "beta": 101.61, "gamma": 105.68}, "sites": [["C", "2i", 0.0457, 0.457, 0.2804], ["C", "2i", 0.0584, 0.0789, 0.6624], ["C", "2i", 0.0849, 0.0831, 0.3784], ["C", "2i", 0.1381, 0.156, 0.5411], ["C", "2i", 0.24, 0.4086, 0.2657], ["C", "2i", 0.3344, 0.488, 0.1331], ["C", "2i", 0.3907, 0.9485, 0.1759], ["C", "2i", 0.4285, 0.1365, 0.2248], ["C", "2i", 0.419, 0.797, 0.6105], ["H", "2i", 0.0145, 0.5905, 0.6183], ["H", "2i", 0.077, 0.5921, 0.831], ["H", "2i", 0.0797, 0.5938, 0.2999], ["H", "2i", 0.0718, 0.0981, 0.8928], ["H", "2i", 0.2315, 0.4384, 0.0126], ["H", "2i", 0.2883, 0.9017, 0.0545], ["H", "2i", 0.2771, 0.8322, 0.6097], ["H", "2i", 0.3549, 0.4501, 0.3815], ["H", "2i", 0.319, 0.8772, 0.2616], ["H", "2i", 0.3623, 0.6237, 0.1555], ["H", "2i", 0.3762, 0.6605, 0.5815], ["H", "2i", 0.4834, 0.4668, 0.1322], ["H", "2i", 0.4904, 0.2019, 0.1312], ["H", "2i", 0.4849, 0.8508, 0.5138], ["H", "2i", 0.4626, 0.0786, 0.8238], ["P", "2i", 0.1737, 0.1779, 0.2096], ["O", "2i", 0.1278, 0.1662, 0.8152], ["F", "2i", 0.2757, 0.3105, 0.5893]], "relaxed_in": "r²SCAN+rVV10", "starting_structure": "a measured one from the Crystallography Open Database"}, "values": {"refractive_index_at_long_wavelengths": 1.72, "electronic_permittivity": 2.97, "refractive_index_at_589_nm": 1.76, "refractive_index_at_589_nm_by_polarisation": {"at 30° from a": 1.65, "at 50° from b": 1.8, "at 36° from c": 1.83}, "birefringence_at_long_wavelengths": 0.157, "birefringence_at_589_nm": 0.188, "abbe_number": 24, "onset_of_direct_absorption_at_1_per_μm_eV": 4.0, "onset_above_band_gap_eV": 0.02, "onset_of_direct_absorption_at_10_per_μm_eV": 4.0, "direct_absorption_at_589_nm_per_μm": 0, "efficiency_of_an_ideal_solar_cell_0.5_μm_thick_by_direct_absorption_percent": 0.0}, "ground_state": {"method": "r²SCAN+rVV10", "program": "dft", "energy_above_hull_meV_per_atom": 159, "magnetic_order": "none"}, "notes_on_the_results": {"notes": ["Every transition is moved up by 0.80 eV, which makes the least direct gap 4.00 eV, as in HSE06. That is also its band gap, to within 0.02 eV.", "The transition across r²SCAN+rVV10's least direct gap, at a point near k = (−0.5, 0.18, 0.4), is weak: its Kane energy 2|p|²/m is 0.57 eV, as a mean over polarisations. The first transition at that point whose mean Kane energy is 1 eV or more lies 1.54 eV higher. But absorption is strong just above that gap, so the transition across the least direct gap doesn't describe the edge.", "Some polarisation reaches 1 per μm at 4.00 eV, but from 5.14 to 5.33 eV none does, and only at 5.97 eV do they all. The first polarisation lies at 51° from b and the last at 8° from a, 60° apart. In between, the strongest absorption falls back to 0.00 per μm, at 5.27 eV.", "Up to 11 eV, the mean ε₂, smoothed by 0.1 eV, has 5 peaks, of which the lowest in energy and the most prominent are 1.8 at 4.1 eV, 3.1 at 5.5 eV, 2.3 at 6.9 eV and 1.5 at 7.9 eV.", "A weaker band lies below the main absorption, and the onset at 1 per μm may be either's.", "The remaining notes are on the crystal's structure and ground state.", "Its volume ends 8% smaller than in the measured structure from which it began. The calculation leaves out thermal and zero-point expansion."]}, "run_times": {"this_property": ["HSE06 single point with band energies (54 atoms, 12 k-points, bands at 7 k-points): 40 s on 16 vCPUs (AMD EPYC).", "r²SCAN+rVV10 single point with independent-particle optics (54 atoms, 36 k-points, 188 bands, k·p interpolation between the k-points): 51 s on 16 vCPUs (AMD EPYC).", "r²SCAN+rVV10 single point with independent-particle optics (54 atoms, 36 k-points, 1 k-point for the optics, 73 empty bands): 24 s on 16 vCPUs (AMD EPYC).", "Together these used 31 vCPU-minutes."]}}